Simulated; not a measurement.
{"formula": "Lu2Ru2O7", "space_group": "Fd-3m", "property": "Bader charges", "method": {"name": "r²SCAN, with Bader's analysis of the density", "program": "our DFT code", "known_error": "In our tests on over 100 crystals, our DFT code's and VASP's mean charges of an element differed by 0.01 e in the median, and by about 0.3 e at most, in perchlorates, where our DFT code's match a calculation with all the electrons."}, "notes": ["Sites are numbered by element in the order of the structure's list, and are given only where an element's atoms differ by 0.05 e or more.", "A Bader charge is not an oxidation state: in a salt it's usually smaller, and in an alloy it also counts how the atoms share the space.", "Our own script averages the atoms' charges, and gives any maximum of the density on a bond between two like atoms of a non-metal or metalloid to those atoms.", "The remaining notes are on the crystal's structure and ground state.", "r²SCAN can choose the wrong magnetic order, or give one to a crystal that really has none."], "caution": "The crystal's structure or ground state is in some doubt; see the notes after the results.", "structure": {"origin_choice": 2, "cell": {"a": 10.051}, "sites": [["Lu", "16c", 0, 0, 0], ["Ru", "16d", 0.5, 0.5, 0.5], ["O", "8a", 0.125, 0.125, 0.125], ["O", "48f", 0.4111, 0.125, 0.125]], "relaxed_in": "r²SCAN", "starting_structure": "a calculated one from the Materials Project"}, "values": {"mean_charges_e": {"Lu": 2.25, "Ru": 1.9, "O": -1.19}, "charges_of_unlike_sites_e": {"O1": -1.44, "O2": -1.14}, "mean_basin_volumes_Å3": {"Lu": 11.6, "Ru": 11.0, "O": 11.7}}, "ground_state": {"method": "r²SCAN", "program": "our DFT code", "energy_above_hull_meV_per_atom": 0, "magnetic_order": "antiferromagnetic", "kind_of_order_is_decided_in_this_method": false}, "notes_on_the_results": {"notes": ["The remaining notes are on the crystal's structure and ground state.", "The magnetic order is undecided, since the states that were compared may fill their orbitals differently.", "In its magnetic order, a distortion shifts atoms by up to 0.02 Å, which is averaged out in the structure that is given.", "Without a U, the gap in r²SCAN of a compound with moments on an open d shell can be several times too narrow.", "The ground state leaves out spin–orbit coupling, which is strong on Ru, and can change or remove the moments, and with them the order and any gap."]}, "run_times": {"this_property": ["Our DFT code, r²SCAN single point with Bader charges (44 atoms, 72 k-points, spin-polarised): 89 s on 16 vCPUs (AMD EPYC)."]}}